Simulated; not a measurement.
{"material": "amorphous Y₀.₇Hf₀.₃O₁.₆₅ on monolayer MoSe₂", "family": "amorphous insulators on monolayer channels", "design": {"channel": "MoSe2", "host": "Y", "guest": "Hf", "share": 0.3, "nitrogen": 0}, "what": "one cell of amorphous Y₀.₇Hf₀.₃O₁.₆₅", "formula": "Hf11Y26O61", "method": "Quenched from the melt with the learned potential PET-MAD, which also gave the vibrations, and relaxed with its cell in r²SCAN (our DFT code). The gap with vibrations is from one snapshot, so its difference from the gap at rest is noisy. A gap is at Γ. It passes over one filled level for every 20 anions, and up to as many empty ones that are spread over fewer than ten atoms. The optical permittivity is from r²SCAN in VASP.", "check_against_measurements": {"summary": "This method failed its check, against 20 barriers for holes by photoemission on MoS₂ and WS₂ of one or more layers. A change of insulator was 1.31 eV off (root mean square), where 0.5 was allowed and predicting no change gives 1.28. The values were 1.0 eV off, and the worst, one each of TiO₂ and ZnO, 2.5 eV. Three changes of channel on silica were 0.95 eV off, against 0.57. Six conduction edges by internal photoemission were from 0.4 eV too low to 1.4 eV too high. These figures are from before hydrogen was tethered to the anions in the melt. The channel's gap, which the barrier for electrons subtracts, is unchecked, as are the density, the permittivity and the bonds.", "properties": {}}, "caveats": ["By our own rule, a cell is partly crystallised if its cations' strongest Bragg peak is over half a perfect crystal's. Glassy ones have 0.15 to 0.4 of it, and some lie between.", "The hybrid's gaps of these glasses can miss those of real films by about 2 eV either way. Silica's is 9.9 eV against a measured 8.9 (Afanas'ev and Stesmans, 2000)."], "quench_ps": 14.1, "partly_crystallised": false, "density_g_cm3": 6.269, "optical_permittivity_zz": 3.928, "gap_ev": {"r2scan": 3.876, "hse06": 4.86, "dielectric_dependent_pbe0": 5.643, "dielectric_dependent_pbe0_with_vibrations": 5.39}, "cations": {"Hf": {"anions_around": 6.0, "median_bond_angstrom": 2.068}, "Y": {"anions_around": 6.615, "median_bond_angstrom": 2.316}}, "largest_force_left_ev_angstrom": 0.032, "structure_from_learned_potential": {"lattice_angstrom": [[11.249, 0.0, 0.0], [0.0, 11.249, 0.0], [0.0, 0.0, 11.249]], "sites_fractional": [["Hf", 0.7652, 0.5641, 0.4644], ["Hf", 0.2293, 0.7068, 0.8664], ["Hf", 0.9465, 0.3877, 0.7235], ["Y", 0.0994, 0.065, 0.6562], ["Y", 0.2275, 0.5113, 0.1862], ["O", 0.522, 0.7966, 0.111], ["O", 0.9288, 0.0291, 0.5535], ["Y", 0.9624, 0.3411, 0.1997], ["O", 0.7288, 0.9734, 0.373], ["O", 0.5404, 0.2374, 0.2727], ["O", 0.1698, 0.553, 0.9909], ["O", 0.779, 0.8486, 0.6241], ["O", 0.2496, 0.2955, 0.5672], ["Hf", 0.3907, 0.2659, 0.1856], ["O", 0.0408, 0.6972, 0.8237], ["O", 0.1529, 0.0987, 0.463], ["O", 0.5984, 0.4066, 0.7893], ["O", 0.4475, 0.4852, 0.602], ["Y", 0.6814, 0.3644, 0.244], ["O", 0.5021, 0.7808, 0.7253], ["Y", 0.8192, 0.6373, 0.186], ["O", 0.5024, 0.7259, 0.4198], ["Hf", 0.9861, 0.8535, 0.9208], ["O", 0.6272, 0.4526, 0.4241], ["Y", 0.2223, 0.3375, 0.9439], ["O", 0.2386, 0.9253, 0.1901], ["Y", 0.8772, 0.8642, 0.4506], ["Y", 0.8508, 0.6933, 0.7155], ["O", 0.8619, 0.4933, 0.3255], ["O", 0.3211, 0.3782, 0.3192], ["O", 0.3781, 0.4114, 0.0771], ["O", 0.371, 0.1503, 0.0525], ["O", 0.9578, 0.7016, 0.0534], ["O", 0.7475, 0.0606, 0.8786], ["O", 0.3058, 0.0528, 0.6593], ["Y", 0.8987, 0.2147, 0.4849], ["Y", 0.6302, 0.3626, 0.6057], ["O", 0.507, 0.9498, 0.9207], ["O", 0.9887, 0.9855, 0.7999], ["O", 0.7445, 0.7181, 0.3775], ["Y", 0.7639, 0.0303, 0.6869], ["O", 0.293, 0.8702, 0.8209], ["O", 0.766, 0.8234, 0.1585], ["O", 0.1608, 0.8175, 0.9977], ["Y", 0.6764, 0.8707, 0.9911], ["Y", 0.5815, 0.143, 0.969], ["Y", 0.5996, 0.796, 0.5663], ["Y", 0.9331, 0.1571, 0.908], ["O", 0.6825, 0.6132, 0.6251], ["O", 0.8765, 0.4696, 0.0661], ["Hf", 0.9936, 0.5555, 0.9512], ["O", 0.6282, 0.5899, 0.9317], ["O", 0.3155, 0.3503, 0.7769], ["O", 0.649, 0.5484, 0.191], ["O", 0.0798, 0.62, 0.2658], ["O", 0.1524, 0.3164, 0.1432], ["Y", 0.4955, 0.5954, 0.0845], ["Y", 0.3634, 0.8765, 0.0316], ["Y", 0.2843, 0.9826, 0.3648], ["O", 0.3811, 0.6862, 0.9533], ["O", 0.1356, 0.1599, 0.9263], ["O", 0.4866, 0.137, 0.7934], ["O", 0.2408, 0.545, 0.4731], ["O", 0.3716, 0.6154, 0.2327], ["Hf", 0.4407, 0.9529, 0.7537], ["Y", 0.5996, 0.8383, 0.2818], ["Y", 0.5891, 0.1065, 0.4336], ["Y", 0.0796, 0.8021, 0.1801], ["O", 0.8218, 0.2291, 0.302], ["O", 0.2743, 0.1519, 0.2751], ["O", 0.9946, 0.2236, 0.6768], ["O", 0.8196, 0.3015, 0.8318], ["O", 0.7272, 0.1862, 0.565], ["O", 0.4916, 0.2369, 0.5458], ["O", 0.6522, 0.3202, 0.0429], ["O", 0.8394, 0.4137, 0.5715], ["O", 0.9217, 0.6659, 0.5263], ["Y", 0.147, 0.1032, 0.1046], ["Hf", 0.2044, 0.2632, 0.4032], ["Hf", 0.7171, 0.43, 0.9176], ["Y", 0.0474, 0.54, 0.4463], ["O", 0.665, 0.0323, 0.1072], ["O", 0.4699, 0.9745, 0.3608], ["O", 0.8608, 0.5292, 0.823], ["O", 0.0791, 0.4791, 0.6402], ["O", 0.2989, 0.6054, 0.7416], ["O", 0.9869, 0.915, 0.3036], ["Y", 0.8358, 0.0266, 0.1985], ["Hf", 0.263, 0.4705, 0.6347], ["O", 0.9825, 0.9598, 0.062], ["Hf", 0.3807, 0.2143, 0.6768], ["O", 0.8213, 0.806, 0.8732], ["Y", 0.5024, 0.5904, 0.7715], ["Y", 0.4347, 0.5482, 0.4078], ["O", 0.5698, 0.985, 0.6171], ["O", 0.0433, 0.3892, 0.8799], ["O", 0.0465, 0.3392, 0.3873], ["O", 0.9492, 0.1773, 0.1033]]}, "structure_after_r2scan": {"lattice_angstrom": [[11.076, 0.09, -0.225], [0.09, 10.984, 0.132], [-0.225, 0.132, 11.439]], "sites_fractional": [["Hf", 0.7337, 0.5848, 0.4444], ["Hf", 0.2258, 0.7448, 0.8406], ["Hf", 0.9493, 0.385, 0.7143], ["Y", 0.1231, 0.0588, 0.6829], ["Y", 0.2188, 0.5014, 0.2036], ["O", 0.5204, 0.7887, 0.1111], ["O", 0.9449, 0.0146, 0.5656], ["Y", 0.9654, 0.336, 0.2028], ["O", 0.7335, 0.9796, 0.3667], ["O", 0.543, 0.2217, 0.2767], ["O", 0.1642, 0.531, 0.0128], ["O", 0.765, 0.8498, 0.6059], ["O", 0.2595, 0.3148, 0.5793], ["Hf", 0.3841, 0.2495, 0.1972], ["O", 0.0392, 0.7042, 0.8221], ["O", 0.1744, 0.0832, 0.4895], ["O", 0.5804, 0.4005, 0.7808], ["O", 0.436, 0.4979, 0.601], ["Y", 0.6819, 0.3599, 0.2474], ["O", 0.4891, 0.7927, 0.7215], ["Y", 0.8289, 0.6295, 0.1765], ["O", 0.5665, 0.6835, 0.4131], ["Hf", 0.973, 0.8557, 0.9197], ["O", 0.6233, 0.4367, 0.4208], ["Y", 0.2238, 0.3394, 0.9499], ["O", 0.2409, 0.9107, 0.2008], ["Y", 0.8852, 0.8664, 0.4486], ["Y", 0.8465, 0.6887, 0.7011], ["O", 0.848, 0.4829, 0.3226], ["O", 0.3279, 0.3664, 0.3305], ["O", 0.3848, 0.398, 0.0886], ["O", 0.3634, 0.1226, 0.0721], ["O", 0.9584, 0.703, 0.0389], ["O", 0.748, 0.0545, 0.9037], ["O", 0.3175, 0.1119, 0.6907], ["Y", 0.911, 0.198, 0.4856], ["Y", 0.6607, 0.3616, 0.6094], ["O", 0.4916, 0.9527, 0.9203], ["O", 0.9739, 0.9992, 0.8052], ["O", 0.7763, 0.7266, 0.3403], ["Y", 0.7803, 0.0185, 0.701], ["O", 0.2587, 0.9013, 0.7621], ["O", 0.7765, 0.8236, 0.1377], ["O", 0.1656, 0.8383, 0.9849], ["Y", 0.6682, 0.863, 0.981], ["Y", 0.5813, 0.1415, 0.9843], ["Y", 0.5778, 0.8101, 0.5632], ["Y", 0.9309, 0.1667, 0.9119], ["O", 0.6818, 0.6071, 0.6168], ["O", 0.8824, 0.4652, 0.0586], ["Hf", 0.996, 0.5507, 0.9469], ["O", 0.6175, 0.5848, 0.9284], ["O", 0.3164, 0.3953, 0.791], ["O", 0.647, 0.5469, 0.1858], ["O", 0.0529, 0.608, 0.2553], ["O", 0.1638, 0.2999, 0.1494], ["Y", 0.4839, 0.5899, 0.0818], ["Y", 0.3634, 0.8879, 0.0476], ["Y", 0.2792, 0.9597, 0.3785], ["O", 0.3726, 0.699, 0.9378], ["O", 0.1362, 0.1549, 0.931], ["O", 0.5056, 0.1562, 0.8065], ["O", 0.2235, 0.5506, 0.4574], ["O", 0.3663, 0.6124, 0.2346], ["Hf", 0.4391, 0.9817, 0.7524], ["Y", 0.6189, 0.8397, 0.2706], ["Y", 0.5873, 0.1046, 0.4504], ["Y", 0.0756, 0.8012, 0.1749], ["O", 0.8324, 0.2214, 0.2972], ["O", 0.2828, 0.1347, 0.2992], ["O", 0.0114, 0.2269, 0.6671], ["O", 0.8067, 0.2983, 0.8011], ["O", 0.74, 0.1743, 0.5652], ["O", 0.5043, 0.2507, 0.5546], ["O", 0.6681, 0.3162, 0.0374], ["O", 0.8504, 0.4109, 0.5574], ["O", 0.9079, 0.6675, 0.519], ["Y", 0.1453, 0.095, 0.1077], ["Hf", 0.2186, 0.2508, 0.4263], ["Hf", 0.7116, 0.4275, 0.9052], ["Y", 0.0184, 0.5276, 0.4419], ["O", 0.644, 0.0157, 0.1225], ["O", 0.4734, 0.9345, 0.4085], ["O", 0.8543, 0.5275, 0.8191], ["O", 0.0674, 0.4987, 0.6406], ["O", 0.2845, 0.6399, 0.7183], ["O", 0.9976, 0.9199, 0.3021], ["Y", 0.8345, 0.0277, 0.1914], ["Hf", 0.2485, 0.4953, 0.6256], ["O", 0.9821, 0.9575, 0.0623], ["Hf", 0.4102, 0.2687, 0.6982], ["O", 0.8081, 0.8147, 0.8497], ["Y", 0.4833, 0.5959, 0.7709], ["Y", 0.4352, 0.5296, 0.4084], ["O", 0.5704, 1.0, 0.6321], ["O", 0.0383, 0.3791, 0.8768], ["O", 0.0574, 0.324, 0.3885], ["O", 0.9495, 0.1777, 0.1015]]}, "run_times": ["r²SCAN and HSE06 on the channel in our DFT code, 2 runs (3 to 12 atoms): 10 to 58 s each on 16 vCPUs (AMD EPYC).", "melt, quench and vibrations of the glass with PET-MAD, 6 runs (98 atoms): 1,055 to 2,148 s each on 4 vCPUs (AMD EPYC, Intel Xeon).", "r²SCAN relaxation of the glass in our DFT code, 6 runs (98 atoms): 150 to 453 s each on 16 vCPUs (AMD EPYC, Intel Xeon).", "levels of the glass in our DFT code, once with HSE06 and twice with dielectric-dependent PBE0, 6 runs (98 atoms): 297 to 705 s each on 16 vCPUs (AMD EPYC, Intel Xeon).", "melt and quench of the film with PET-MAD, 16 runs (126 atoms): 687 to 2,467 s each on 4 vCPUs (AMD EPYC, Intel Xeon).", "relaxation of the sheet on the film with PET-MAD and D3, 16 runs (162 atoms): 299 to 613 s each on 4 vCPUs (AMD EPYC, Intel Xeon).", "r²SCAN+rVV10 relaxation of the stack in our DFT code, 16 runs (162 atoms): 86 to 252 s each on 16 vCPUs (AMD EPYC, Intel Xeon)."]}